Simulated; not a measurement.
{"formula": "SnSe", "space_group": "Pnma", "property": "the elastic constants, and the bulk, shear and Young's moduli, in a hybrid", "method": {"name": "small strains in a hybrid, starting from the crystal as relaxed in HSEsol", "program": "dft", "run_in": "HSEsol", "as_run": ["The DFT code strained the relaxed crystal in HSEsol. Its stresses are corrected for a coarse k-mesh by runs of r²SCAN."], "by_quantity": ["bulk modulus: HSEsol, Hill's mean"], "in_general": "The crystal is strained slightly along each independent direction, in the hybrid that relaxed it and its own magnetic order. Each cell's atoms are relaxed on a coarse k-mesh, and r²SCAN's change of stress on a fine one corrects for that, except in a magnetic or correlated insulator, or where a strain nearly closes r²SCAN's gap. The moduli are Hill's means at 0 K. The DFT code relaxes the crystal and each strained cell's atoms, and gives the stresses. Our own scripts combine them and fit the constants."}, "notes": ["The DFT code strained the relaxed crystal in HSEsol. Its stresses are corrected for a coarse k-mesh by runs of r²SCAN."], "structure": {"cell": {"a": 11.397, "b": 4.101, "c": 4.486}, "sites": [["Sn", "4c", 0.1173, 0.25, 0.1126], ["Se", "4c", 0.3545, 0.25, 0.0171]], "relaxed_in": "HSEsol", "starting_structure": "a calculated one from the Materials Project"}, "values": {"bulk_modulus_in_GPa": 35, "shear_modulus_in_GPa": 23, "Young's_modulus_in_GPa": 56}, "notes_on_the_results": {"notes": ["Elastic constants in GPa (atoms relaxed under strains of about 1%, x along a and y in the plane of a and b): C₁₁ = 70.6, C₁₂ = 15.5, C₁₃ = 17.8, C₂₂ = 82.8, C₂₃ = 35.3, C₃₃ = 39.7, C₄₄ = 41.1, C₅₅ = 23.0, C₆₆ = 21.4.", "A polycrystal, by Hill's mean: bulk modulus 34.9 GPa, shear modulus 22.6 GPa, Young's modulus 55.7 GPa, Poisson's ratio 0.23.", "Held at the hybrid's lattice and not its own, and with its atoms relaxed, r²SCAN gives a bulk modulus of 39.5 GPa and a shear modulus of 23.1 GPa."]}, "run_times": {"this_calculation": ["r²SCAN relaxation in a fixed cell for the elastic constants (8 atoms, 100 k-points, 5 steps): 39 s on 4 vCPUs (AMD EPYC).", "r²SCAN relaxation in a fixed cell for the elastic constants, 6 runs (8 atoms, 100 k-points): from 15 s (5 steps) to 25 s (6 steps) on 16 vCPUs, summing to 2.1 min.", "HSEsol relaxation in a fixed cell for the elastic constants, 6 runs (8 atoms, 36 k-points): from 1.9 min (5 steps) to 7.0 min (7 steps) on 16 vCPUs (AMD EPYC), summing to 23 min.", "r²SCAN single point for the elastic constants, 12 runs (8 atoms): from 5 s (36 k-points) to 9 s (100 k-points) on 4 vCPUs (AMD EPYC), summing to 86 s.", "Together these used 6.7 vCPU-hours."]}}